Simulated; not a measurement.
{"formula": "Na2V3O5(PO4)2", "space_group": "Pccn", "property": "band gap", "method": {"name": "HSE06, without phonons or spin–orbit coupling", "program": "dft", "known_error": "In our tests on seven magnetic oxides of Ti or V, HSE06's gap was 0.9 to 2.2 eV wider than the measured one."}, "notes": ["Excitations within a partly filled d shell can absorb light far below this gap.", "Coordinates of k are in the reciprocal axes of the conventional cell.", "The remaining notes are on the crystal's structure and ground state.", "r²SCAN+U can choose the wrong magnetic order, or give one to a crystal that really has none.", "A U can give moments to a compound with one d electron that really has none, as it does the metal SrVO₃, and VO₂, whose ions really pair."], "caution": "The crystal's structure or ground state is in some doubt; see the notes after the results.", "values": {"band_gap_eV": 2.54, "gap_type": "direct", "valence_top_at": "Γ", "conduction_bottom_at": "Γ", "least_direct_gap_eV": 2.54, "sizes_of_the_largest_moments_within_atomic_spheres_μB": {"V": 0.67}}, "structure": {"cell": {"a": 10.24, "b": 12.001, "c": 8.292}, "sites": [["Na", "8e", 0.2194, 0.5371, 0.1042], ["V", "4c", 0.25, 0.25, 0.0616], ["V", "8e", 0.0207, 0.6344, 0.7572], ["P", "8e", 0.0117, 0.6196, 0.3702], ["O", "4c", 0.25, 0.25, 0.3681], ["O", "8e", 0.059, 0.7079, 0.2491], ["O", "8e", 0.0603, 0.5074, 0.3032], ["O", "8e", 0.0781, 0.6391, 0.5352], ["O", "8e", 0.102, 0.1565, 0.6075], ["O", "8e", 0.1372, 0.1193, 0.1112], ["O", "8e", 0.1461, 0.5878, 0.8511]], "relaxed_in": "r²SCAN+U (U = 1 eV on V)", "starting_structure": "a calculated one from the Materials Project"}, "ground_state": {"method": "r²SCAN+U", "program": "dft", "energy_above_hull_meV_per_atom": 0, "band_gap_eV": 1.25, "magnetic_order": "ferromagnetic", "kind_of_order_is_decided_in_this_method": false}, "notes_on_the_results": {"notes": ["Both edges belong to the majority spin.", "The valence bands are as high at the zone-boundary point k = (0.5, 0.5, 0), to within 0.01 eV.", "The remaining notes are on the crystal's structure and ground state.", "The magnetic order is undecided, since the lowest states are too close to rank with confidence.", "The gap depends on the order: in r²SCAN+U and on the same k-points, another state, with opposed spins and no net moment, has a gap that is 0.08 eV wider."]}, "run_times": {"this_property": ["HSE06 single point with band energies (80 atoms, 4 k-points, bands at 4 k-points, spin-polarised): 2.1 min on 32 vCPUs (Intel Xeon)."]}}